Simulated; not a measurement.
{"material": "amorphous SiO₂/largely crystalline HfO₂ with an oxide layer of 50% Dy and 50% P", "family": "dipole layers between amorphous silica and largely crystalline hafnia", "design": {"dopant": "Dy", "codopant": "P", "share": 50}, "added_cations_1e14_per_cm2": {"Dy": 3.63, "P": 3.63}, "method": "Learned potentials made this structure. NEP89 quenched the two films, and PET-MAD relaxed them, and then, with every mass set to 25 u, melted the middle of the stack at 5000 K, held it at 3200 K for 4.5 ps, cooled it to 1400 K in 9 ps and then to 100 K, and relaxed it. r²SCAN in our DFT code at 500 eV (PAW, Γ point, dipole correction) then relaxed it for up to 12 steps, towards 0.12 eV/Å. Atoms tagged 0 stayed where the potentials put them, and those tagged 2 moved as one body. The undoped stacks' and crystalline oxides' values were calculated beforehand in our DFT code, with the same PAW files. A threshold shift is the vacuum step of a blank, which is the same stack with a layer of HfO₂, less this stack's. The learned potential is poor for open 4f shells, so it melted Y in place of Dy, and only the DFT relaxation tells the two apart. There Dy is trivalent, with its 4f electrons held in the core, so their levels are left out of the gap. In trials with P alone, no chain of bonds joined the silica to the hafnia in 3 of 16 cells. The shift of such a cell is that of two separate faces with the oxide between them, and not of a bonded gate stack.", "check_against_measurements": "This method missed its check: for six elements, differences between mean shifts were 0.32 V off, where 0.25 was allowed and predicting no change gives 0.44. That supports a large change's direction, and not its size. The other quantities are unchecked. Measured with Dy alone, in other stacks: about −0.25 V from a 1 nm cap, of which an unknown share reached the interface (Van Elshocht et al., Journal of Vacuum Science and Technology B 27, 209, 2009). No measured shift was compared for P.", "limits": "There is no silicon channel, gate metal or fixed charge, and the layer was put at the interface by hand. The potentials have no explicit long-range electrostatics. PET-MAD's energies favour large dipoles more than r²SCAN's do, so it probably exaggerates differences between layers. The slab's free faces can set its gap. The melt's height is fixed by an assumed volume for each oxide, which the added thickness mostly repeats.", "note": "This is one small glass. Its step scatters from glass to glass by 0.6 to 1.2 V, depending on the layer, so only the mean of many is a prediction. A state's shares are as our DFT code divides it among the atoms, and another division would give other shares.", "caution": "Some of these results are doubtful; see the notes after them.", "zero_of_the_shifts": "The blank only adds HfO₂ to HfO₂, which should shift nothing, yet its vacuum step lies 0.26 ± 0.05 V from that of the stack with no layer, for an unknown cause. So the zero of these shifts is unsure by about that much, and those from the blank were mostly more negative than the measured ones. This layer's mean shift is negative from the blank and positive from the stack with no layer, so the calculation doesn't show which way it moves a threshold.", "threshold_shift_of_all_cells_V": {"mean": -0.204, "standard_error": 0.08, "cells": 128, "mean_from_the_stack_with_no_layer": 0.061}, "r2SCAN": {"vacuum_step_hafnia_less_silica_eV": 0.543, "slab_gap_eV": 3.529, "highest_filled_state_shares": {"Si": 0.0, "O": 0.96, "Hf": 0.04, "Dy": 0.0, "P": 0.0}, "lowest_empty_state_shares": {"Si": 0.25, "O": 0.71, "Hf": 0.0, "Dy": 0.05, "P": 0.0}, "threshold_shift_V": -1.505, "largest_force_left_eV_per_angstrom": 0.088, "dopants": {"Dy": {"effective_coordination_number": 4.32, "oxygen_bond_angstrom": 2.219, "share_of_its_oxygens_on_Si": 0.53, "share_of_its_oxygens_on_Hf": 0.24}, "P": {"effective_coordination_number": 3.95, "oxygen_bond_angstrom": 1.539, "share_of_its_oxygens_on_Si": 0.0, "share_of_its_oxygens_on_Hf": 0.75}}, "Si_O_Si_bridges": 45, "oxygens_on_one_Si": 6, "O_O_bonds": 0}, "structure_from_the_learned_potentials": {"cell_angstrom": [10.5, 10.5, 30.0], "elements": "Si O Si O O Si Si O Si O O O O Si O Si O O O O Si O Si O O Si Si Si O O O O Si O O Si O O O Si O O O Si O Si O O O O O O O Si Si O O O O O O O Si Si Si O Si O O Si O O Hf Hf Hf Hf Hf O O O Hf Hf O Hf Hf O O O O O O Hf O O O O O O Hf Hf O Hf O O O O O O Hf O O O Hf O Hf O Hf Hf O O O O O Hf O Hf O O O O O Hf Hf O Hf Hf O O O O O O O O O O Dy P O O O O O O Dy Dy P O O O Dy O O P O P O O", "tags": "111100101001000000000101111000010101001010100010101100110001111111110011222122222111221121121212111112121112121222121121221212121221122121112122111111111111111111111111", "positions_angstrom": [[7.194, 4.771, 9.171], [5.102, 2.417, 11.931], [1.128, 1.174, 11.794], [1.06, 10.227, 12.552], [0.617, 8.298, 5.851], [5.634, 7.336, 8.531], [5.698, 3.899, 11.566], [6.863, 6.361, 8.981], [0.017, 9.047, 12.097], [8.092, 10.269, 7.927], [0.619, 5.64, 5.986], [5.105, 8.077, 9.911], [3.835, 1.949, 5.36], [0.667, 4.243, 6.816], [4.625, 6.351, 7.705], [8.202, 0.136, 6.332], [4.425, 3.103, 7.602], [7.179, 9.641, 5.52], [0.771, 4.534, 8.415], [8.822, 2.155, 8.561], [4.677, 1.736, 8.44], [5.971, 4.048, 9.952], [8.435, 2.931, 7.194], [2.625, 9.099, 9.623], [7.026, 4.207, 12.346], [3.176, 5.985, 11.53], [3.994, 1.399, 11.337], [1.352, 7.004, 6.446], [7.817, 1.752, 6.21], [5.42, 7.312, 5.359], [9.778, 3.491, 6.494], [0.183, 8.918, 10.471], [3.579, 0.453, 6.003], [7.789, 1.277, 12.986], [2.006, 3.444, 6.384], [3.82, 8.839, 10.654], [9.753, 10.49, 5.852], [1.272, 7.04, 8.08], [3.553, 7.6, 11.75], [5.799, 8.831, 5.925], [4.146, 10.261, 11.371], [2.869, 7.014, 5.898], [2.634, 1.79, 12.178], [7.788, 0.97, 8.975], [6.238, 1.427, 8.764], [0.658, 9.84, 6.348], [8.556, 4.685, 10.056], [2.009, 0.063, 5.794], [0.1, 6.241, 10.296], [0.725, 9.852, 7.957], [7.999, 0.486, 10.49], [9.069, 9.549, 12.472], [3.978, 0.544, 7.581], [3.627, 3.347, 6.206], [0.558, 6.117, 13.232], [1.132, 0.805, 10.193], [5.976, 8.555, 7.518], [4.214, 4.76, 5.607], [7.401, 4.099, 7.717], [2.026, 5.513, 12.619], [0.425, 7.666, 12.86], [3.826, 1.83, 9.802], [9.234, 5.793, 11.031], [1.201, 5.882, 9.204], [7.782, 10.478, 12.062], [4.541, 5.134, 11.816], [1.14, 9.806, 9.51], [8.274, 6.99, 11.374], [4.566, 9.791, 5.442], [4.319, 6.324, 6.102], [0.221, 2.349, 12.397], [2.614, 5.761, 10.029], [6.819, 4.407, 23.109], [9.406, 2.654, 24.208], [4.156, 9.656, 24.2], [2.415, 4.257, 19.201], [9.408, 9.653, 24.205], [8.26, 0.907, 24.633], [5.41, 6.154, 22.625], [2.688, 6.156, 22.82], [1.572, 4.407, 23.112], [7.607, 6.247, 20.22], [6.755, 5.352, 18.588], [7.377, 0.807, 18.813], [9.406, 6.152, 24.207], [5.45, 4.409, 24.584], [4.313, 4.815, 19.609], [9.328, 7.676, 20.786], [0.2, 7.909, 24.574], [6.655, 7.929, 21.045], [8.818, 0.315, 19.966], [1.573, 7.907, 23.104], [2.131, 9.73, 17.65], [8.258, 4.407, 24.636], [3.524, 9.93, 19.737], [0.199, 4.402, 24.582], [0.154, 8.847, 18.638], [1.15, 0.47, 20.481], [2.635, 8.12, 19.028], [2.418, 1.023, 19.042], [4.474, 7.573, 19.596], [6.822, 7.902, 23.106], [3.174, 7.033, 17.46], [2.685, 2.659, 22.824], [6.102, 0.87, 20.682], [1.54, 4.586, 20.952], [6.441, 2.678, 18.882], [0.161, 2.649, 22.626], [5.331, 3.109, 20.47], [7.94, 6.152, 22.814], [8.25, 6.642, 15.737], [5.407, 2.665, 22.624], [6.823, 0.906, 23.106], [2.685, 9.657, 22.812], [10.166, 9.522, 20.566], [5.449, 0.908, 24.573], [10.175, 2.538, 17.035], [5.264, 9.337, 20.577], [8.259, 7.899, 24.633], [8.274, 2.009, 17.364], [7.935, 2.658, 22.819], [3.009, 7.91, 24.631], [3.382, 2.472, 20.013], [4.156, 2.658, 24.21], [1.239, 2.751, 18.338], [1.57, 0.906, 23.106], [1.51, 7.93, 20.819], [3.009, 0.905, 24.632], [0.082, 0.446, 17.127], [0.158, 9.658, 22.62], [5.45, 7.907, 24.577], [4.863, 6.19, 17.95], [7.205, 3.844, 17.304], [3.009, 4.41, 24.641], [4.158, 6.157, 24.21], [0.246, 6.181, 20.541], [5.408, 9.652, 22.617], [8.016, 7.634, 18.508], [7.787, 9.788, 17.164], [6.677, 4.491, 21.049], [0.165, 6.152, 22.627], [1.204, 5.985, 18.717], [0.199, 0.902, 24.58], [7.932, 9.654, 22.824], [9.202, 5.168, 19.981], [0.338, 8.513, 16.219], [8.648, 3.111, 13.388], [7.073, 8.604, 17.802], [7.682, 4.33, 15.045], [10.47, 2.778, 15.107], [9.293, 4.359, 17.239], [5.926, 7.872, 17.134], [5.564, 2.872, 16.366], [3.304, 2.89, 15.189], [6.379, 7.393, 12.106], [1.657, 3.381, 13.972], [0.604, 9.529, 17.298], [6.312, 9.534, 18.888], [5.998, 5.456, 16.248], [3.594, 1.685, 17.367], [10.164, 6.374, 16.743], [6.554, 9.454, 12.202], [0.628, 5.596, 14.741], [4.047, 2.896, 16.549], [9.866, 5.199, 12.484], [7.104, 5.786, 15.199], [6.46, 6.438, 14.0], [3.626, 4.238, 17.266]]}, "structure_after_r2SCAN": {"cell_angstrom": [10.5, 10.5, 30.0], "elements": "Si O Si O O Si Si O Si O O O O Si O Si O O O O Si O Si O O Si Si Si O O O O Si O O Si O O O Si O O O Si O Si O O O O O O O Si Si O O O O O O O Si Si Si O Si O O Si O O Hf Hf Hf Hf Hf O O O Hf Hf O Hf Hf O O O O O O Hf O O O O O O Hf Hf O Hf O O O O O O Hf O O O Hf O Hf O Hf Hf O O O O O Hf O Hf O O O O O Hf Hf O Hf Hf O O O O O O O O O O Dy P O O O O O O Dy Dy P O O O Dy O O P O P O O", "tags": "111100101001000000000101111000010101001010100010101100110001111111110011222122222111221121121212111112121112121222121121221212121221122121112122111111111111111111111111", "positions_angstrom": [[7.188, 4.768, 9.175], [5.04, 2.478, 11.919], [1.072, 1.214, 11.743], [1.004, 10.275, 12.51], [0.617, 8.298, 5.851], [5.634, 7.336, 8.531], [5.662, 3.942, 11.545], [6.863, 6.361, 8.981], [-0.033, 9.079, 12.09], [8.092, 10.269, 7.927], [0.619, 5.64, 5.986], [5.062, 8.081, 9.884], [3.835, 1.949, 5.36], [0.667, 4.243, 6.816], [4.625, 6.351, 7.705], [8.202, 0.136, 6.332], [4.425, 3.103, 7.602], [7.179, 9.641, 5.52], [0.771, 4.534, 8.415], [8.822, 2.155, 8.561], [4.677, 1.736, 8.44], [5.943, 4.057, 9.925], [8.435, 2.931, 7.194], [2.597, 9.129, 9.632], [7.01, 4.244, 12.284], [3.152, 6.027, 11.526], [3.951, 1.436, 11.334], [1.352, 7.004, 6.446], [7.817, 1.752, 6.21], [5.42, 7.312, 5.359], [9.778, 3.491, 6.494], [0.136, 8.939, 10.462], [3.579, 0.453, 6.003], [7.695, 1.279, 12.941], [2.006, 3.444, 6.384], [3.801, 8.873, 10.655], [9.753, 10.49, 5.852], [1.272, 7.04, 8.08], [3.509, 7.637, 11.734], [5.799, 8.831, 5.925], [4.122, 10.299, 11.364], [2.869, 7.014, 5.898], [2.573, 1.828, 12.124], [7.788, 0.97, 8.975], [6.238, 1.427, 8.764], [0.658, 9.84, 6.348], [8.554, 4.685, 10.045], [2.009, 0.063, 5.794], [0.099, 6.244, 10.283], [0.725, 9.852, 7.957], [8.006, 0.467, 10.472], [9.017, 9.552, 12.489], [3.978, 0.544, 7.581], [3.627, 3.347, 6.206], [0.528, 6.162, 13.236], [1.08, 0.835, 10.147], [5.976, 8.555, 7.518], [4.214, 4.76, 5.607], [7.401, 4.099, 7.717], [1.998, 5.565, 12.605], [0.398, 7.702, 12.841], [3.811, 1.839, 9.784], [9.234, 5.8, 11.02], [1.201, 5.882, 9.204], [7.733, 10.466, 12.044], [4.532, 5.198, 11.781], [1.109, 9.821, 9.516], [8.289, 7.014, 11.329], [4.566, 9.791, 5.442], [4.319, 6.324, 6.102], [0.149, 2.386, 12.314], [2.611, 5.767, 10.022], [6.64, 4.384, 22.956], [9.228, 2.631, 24.054], [3.977, 9.633, 24.047], [2.271, 4.212, 19.064], [9.23, 9.631, 24.052], [8.081, 0.884, 24.48], [5.231, 6.132, 22.471], [2.509, 6.133, 22.667], [1.394, 4.384, 22.958], [7.459, 6.219, 20.094], [6.596, 5.34, 18.452], [7.24, 0.771, 18.66], [9.227, 6.13, 24.054], [5.271, 4.387, 24.431], [4.153, 4.789, 19.463], [9.182, 7.641, 20.624], [0.021, 7.886, 24.42], [6.494, 7.906, 20.883], [8.702, 0.254, 19.763], [1.394, 7.884, 22.951], [1.998, 9.701, 17.45], [8.079, 4.384, 24.482], [3.4, 9.91, 19.548], [0.02, 4.379, 24.428], [0.032, 8.764, 18.428], [1.008, 0.416, 20.26], [2.491, 8.115, 18.862], [2.289, 0.989, 18.854], [4.321, 7.55, 19.427], [6.643, 7.879, 22.952], [3.004, 6.985, 17.312], [2.506, 2.636, 22.67], [5.975, 0.831, 20.527], [1.39, 4.548, 20.8], [6.313, 2.652, 18.746], [-0.018, 2.626, 22.472], [5.182, 3.087, 20.325], [7.761, 6.13, 22.66], [8.152, 6.613, 15.664], [5.228, 2.642, 22.471], [6.644, 0.884, 22.952], [2.506, 9.635, 22.659], [10.047, 9.465, 20.396], [5.27, 0.885, 24.419], [10.03, 2.504, 16.918], [5.126, 9.318, 20.424], [8.081, 7.877, 24.48], [8.139, 1.976, 17.22], [7.756, 2.636, 22.666], [2.83, 7.888, 24.478], [3.243, 2.431, 19.837], [3.977, 2.635, 24.057], [1.108, 2.713, 18.173], [1.391, 0.884, 22.953], [1.346, 7.911, 20.641], [2.83, 0.882, 24.478], [-0.064, 0.406, 16.964], [-0.021, 9.635, 22.467], [5.271, 7.884, 24.423], [4.707, 6.17, 17.808], [7.08, 3.822, 17.202], [2.83, 4.387, 24.488], [3.979, 6.134, 24.056], [0.097, 6.138, 20.396], [5.23, 9.63, 22.464], [7.875, 7.609, 18.35], [7.636, 9.755, 16.98], [6.518, 4.466, 20.892], [-0.014, 6.129, 22.474], [1.03, 5.92, 18.555], [0.02, 0.879, 24.426], [7.753, 9.631, 22.67], [9.048, 5.132, 19.839], [0.212, 8.496, 16.006], [8.595, 3.096, 13.359], [6.932, 8.578, 17.64], [7.576, 4.322, 14.939], [10.355, 2.799, 14.995], [9.172, 4.326, 17.134], [5.783, 7.85, 16.977], [5.463, 2.853, 16.212], [3.222, 2.872, 15.017], [6.377, 7.373, 12.041], [1.549, 3.437, 13.906], [0.475, 9.492, 17.103], [6.18, 9.499, 18.733], [5.866, 5.438, 16.113], [3.488, 1.645, 17.186], [10.056, 6.385, 16.734], [6.506, 9.437, 12.109], [0.587, 5.612, 14.73], [3.947, 2.866, 16.392], [9.858, 5.224, 12.471], [7.007, 5.774, 15.117], [6.394, 6.449, 13.913], [3.502, 4.192, 17.11]]}, "notes_on_the_results": {"known_limit": "Where our DFT code holds a lanthanide's 4f shell in the core, it uses pslibrary's PAW files with an added f projector. That projector was set by agreement with VASP, so a repeat in VASP isn't wholly independent. "}, "run_times": ["melt and quench of 2 cells with the learned potential PET-MAD, 64 runs (168 atoms): 2,572 to 6,268 s each on 4 vCPUs (AMD EPYC, Intel Xeon).", "r²SCAN relaxation in our DFT code, 128 runs (168 atoms): 143 to 1,090 s each on 16 vCPUs (AMD EPYC, Intel Xeon).", "HSE06 single point in our DFT code, 4 runs (168 atoms): 658 to 1,428 s each on 16 vCPUs (AMD EPYC, Intel Xeon)."]}